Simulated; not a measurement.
{"material": "amorphous Zr₀.₆Nb₀.₄O₂.₂ on GaN", "family": "amorphous insulators on GaN and silicon carbide", "design": {"channel": "GaN", "host": "Zr", "guest": "Nb", "share": 0.4, "nitrogen": 0}, "what": "one periodic stack of amorphous Zr₀.₆Nb₀.₄O₂.₂ and GaN(0001), with two interfaces", "formula": "Ga120Nb14Zr21H18N120O86", "method": "Quenched from the melt with the learned potential PET-MAD, and partly relaxed in r²SCAN with the channel's inner planes held. The barriers use this stack's line-up, HSE06 edges for the channel, and dielectric-dependent PBE0 edges for the vibrating glass. The channel is two mirrored halves, whose backs are capped with hydrogen and face each other across a gap.", "check_against_measurements": {"summary": "Barriers for holes were compared with 18 photoemission values from three groups, mostly of simple oxides on GaN. A change of insulator within one group's values was 0.63 eV off, against 1.03 eV for predicting no change, but among the metal oxides alone it was hardly better than predicting no change. Barriers for electrons failed the same check (1.6 eV off, no better than no change), and oxynitrides, the interface's own dipole and the other properties are unchecked.", "properties": {"barrier for holes": {"bar": "missed, with an error in a change of 0.63 eV, where 0.5 was allowed and predicting no change gives 1.03", "least_change_taken_as_resolved": "0.65 eV"}}, "failed": {"barrier for electrons": "an error in a change of 1.63 eV, against a bar of 0.50 and 1.60 for predicting no change"}}, "known_limit": "Against 12 measured cases on GaN and SiC, ten of this method's conduction edges were within about 0.8 eV, as often high as low. MgO's was about 3 eV too low, and that of an oxide of Al and Ti 1.5 eV too high. So a change in the barrier for electrons between insulators was no better than predicting none.", "caveats": ["By our own rule, a cell is partly crystallised if its cations' strongest Bragg peak is over half a perfect crystal's. Glassy ones have 0.15 to 0.4 of it, and some lie between.", "The hybrid's gaps of these glasses can miss those of real films by about 2 eV either way. Silica's is 9.9 eV against a measured 8.9 (Afanas'ev and Stesmans, 2000), and MgO's barriers on GaN are 2.3 eV for holes and 0.1 for electrons, against a measured 1.2 and 2.8 (Supardan and colleagues, 2019)."], "against_photoemission": "This very pair wasn't compared. In the check's ZrO₂ on GaN, the insulator's conduction edge over the channel's valence edge is 0.32 eV below one group's measured value, and the barrier for holes is 0.75 eV above one group's measured value. This design may miss by another amount.", "quench_ps": 14.1, "partly_crystallised": false, "strongest_bragg_peak_of_the_cations": 0.274, "barriers_ev": {"electrons": 0.959, "holes": 1.145}, "r2scan_gap_at_one_k_point_ev": 2.356, "largest_force_left_ev_angstrom": 0.086, "structure_from_learned_potential": {"lattice_angstrom": [[9.567, 5.524, 0.0], [-9.567, 5.524, 0.0], [0.0, 0.0, 46.964]], "sites_fractional": [["Ga", 0.9987, 0.5014, 0.5963], ["Ga", 0.1624, 0.8367, 0.5968], ["Ga", 0.9987, 0.0042, 0.5953], ["Ga", 0.1648, 0.3329, 0.5957], ["Ga", 0.3321, 0.6717, 0.5964], ["Ga", 0.33, 0.1723, 0.5948], ["Ga", 0.5014, 0.501, 0.5993], ["Ga", 0.6622, 0.8324, 0.598], ["Ga", 0.4995, 0.0023, 0.599], ["Ga", 0.6627, 0.3339, 0.5985], ["Ga", 0.8325, 0.6725, 0.6002], ["Ga", 0.8288, 0.1681, 0.596], ["N", 0.1645, 0.6699, 0.5832], ["N", 0.333, 0.0031, 0.585], ["N", 0.1628, 0.1687, 0.5813], ["N", 0.3347, 0.5034, 0.5851], ["N", 0.4996, 0.8374, 0.5836], ["N", 0.5009, 0.3377, 0.5831], ["N", 0.6656, 0.6681, 0.5848], ["N", 0.827, 0.9998, 0.5841], ["N", 0.6622, 0.1678, 0.5838], ["N", 0.8305, 0.5036, 0.5856], ["N", 0.9958, 0.8338, 0.5833], ["N", 0.9967, 0.3341, 0.5827], ["Ga", 0.1664, 0.667, 0.5419], ["Ga", 0.3338, 0.0002, 0.5425], ["Ga", 0.166, 0.1669, 0.5409], ["Ga", 0.3345, 0.5006, 0.5427], ["Ga", 0.5006, 0.8344, 0.5422], ["Ga", 0.501, 0.3348, 0.5421], ["Ga", 0.6668, 0.6666, 0.5429], ["Ga", 0.832, 0.9996, 0.5422], ["Ga", 0.6656, 0.1668, 0.5423], ["Ga", 0.8324, 0.5008, 0.5431], ["Ga", 0.9988, 0.8324, 0.5421], ["Ga", 0.9995, 0.3334, 0.5416], ["N", 0.0, 0.5, 0.5285], ["N", 0.1667, 0.8333, 0.5285], ["N", 0.0, 0.0, 0.5285], ["N", 0.1667, 0.3333, 0.5285], ["N", 0.3333, 0.6667, 0.5285], ["N", 0.3333, 0.1667, 0.5285], ["N", 0.5, 0.5, 0.5285], ["N", 0.6667, 0.8333, 0.5285], ["N", 0.5, 0.0, 0.5285], ["N", 0.6667, 0.3333, 0.5285], ["N", 0.8333, 0.6667, 0.5285], ["N", 0.8333, 0.1667, 0.5285], ["Ga", 0.0, 0.5, 0.4868], ["Ga", 0.1667, 0.8333, 0.4868], ["Ga", 0.0, 0.0, 0.4868], ["Ga", 0.1667, 0.3333, 0.4868], ["Ga", 0.3333, 0.6667, 0.4868], ["Ga", 0.3333, 0.1667, 0.4868], ["Ga", 0.5, 0.5, 0.4868], ["Ga", 0.6667, 0.8333, 0.4868], ["Ga", 0.5, 0.0, 0.4868], ["Ga", 0.6667, 0.3333, 0.4868], ["Ga", 0.8333, 0.6667, 0.4868], ["Ga", 0.8333, 0.1667, 0.4868], ["N", 0.1667, 0.6667, 0.4732], ["N", 0.3333, 1.0, 0.4732], ["N", 0.1667, 0.1667, 0.4732], ["N", 0.3333, 0.5, 0.4732], ["N", 0.5, 0.8333, 0.4732], ["N", 0.5, 0.3333, 0.4732], ["N", 0.6667, 0.6667, 0.4732], ["N", 0.8333, 1.0, 0.4732], ["N", 0.6667, 0.1667, 0.4732], ["N", 0.8333, 0.5, 0.4732], ["N", 0.0, 0.8333, 0.4732], ["N", 1.0, 0.3333, 0.4732], ["Ga", 0.1667, 0.6667, 0.4315], ["Ga", 0.3333, 1.0, 0.4315], ["Ga", 0.1667, 0.1667, 0.4315], ["Ga", 0.3333, 0.5, 0.4315], ["Ga", 0.5, 0.8333, 0.4315], ["Ga", 0.5, 0.3333, 0.4315], ["Ga", 0.6667, 0.6667, 0.4315], ["Ga", 0.8333, 1.0, 0.4315], ["Ga", 0.6667, 0.1667, 0.4315], ["Ga", 0.8333, 0.5, 0.4315], ["Ga", 0.0, 0.8333, 0.4315], ["Ga", 1.0, 0.3333, 0.4315], ["N", 0.0, 0.5, 0.4179], ["N", 0.1667, 0.8333, 0.4179], ["N", 0.0, 0.0, 0.4179], ["N", 0.1667, 0.3333, 0.4179], ["N", 0.3333, 0.6667, 0.4179], ["N", 0.3333, 0.1667, 0.4179], ["N", 0.5, 0.5, 0.4179], ["N", 0.6667, 0.8333, 0.4179], ["N", 0.5, 0.0, 0.4179], ["N", 0.6667, 0.3333, 0.4179], ["N", 0.8333, 0.6667, 0.4179], ["N", 0.8333, 0.1667, 0.4179], ["Ga", 0.0, 0.5, 0.3762], ["Ga", 0.1667, 0.8333, 0.3762], ["Ga", 0.0, 0.0, 0.3762], ["Ga", 0.1667, 0.3333, 0.3762], ["Ga", 0.3333, 0.6667, 0.3762], ["Ga", 0.3333, 0.1667, 0.3762], ["Ga", 0.5, 0.5, 0.3762], ["Ga", 0.6667, 0.8333, 0.3762], ["Ga", 0.5, 0.0, 0.3762], ["Ga", 0.6667, 0.3333, 0.3762], ["Ga", 0.8333, 0.6667, 0.3762], ["Ga", 0.8333, 0.1667, 0.3762], ["N", 0.1667, 0.6667, 0.3626], ["N", 0.3333, 1.0, 0.3626], ["N", 0.1667, 0.1667, 0.3626], ["N", 0.3333, 0.5, 0.3626], ["N", 0.5, 0.8333, 0.3626], ["N", 0.5, 0.3333, 0.3626], ["N", 0.6667, 0.6667, 0.3626], ["N", 0.8333, 1.0, 0.3626], ["N", 0.6667, 0.1667, 0.3626], ["N", 0.8333, 0.5, 0.3626], ["N", 0.0, 0.8333, 0.3626], ["N", 1.0, 0.3333, 0.3626], ["H", 0.3333, 1.0, 0.3409], ["H", 0.1667, 0.1667, 0.3409], ["H", 0.3333, 0.5, 0.3409], ["H", 0.5, 0.8333, 0.3409], ["H", 0.6667, 0.6667, 0.3409], ["H", 0.6667, 0.1667, 0.3409], ["H", 0.8333, 0.5, 0.3409], ["H", 0.0, 0.8333, 0.3409], ["H", 1.0, 0.3333, 0.3409], ["Ga", 0.0063, 0.5078, 0.0019], ["Ga", 0.1686, 0.8357, 0.0018], ["Ga", 0.0046, 0.0038, 0.9993], ["Ga", 0.1671, 0.3348, 0.9996], ["Ga", 0.3395, 0.6786, 0.9973], ["Ga", 0.3365, 0.1661, 0.9988], ["Ga", 0.5, 0.5021, 0.0003], ["Ga", 0.6726, 0.8385, 0.0004], ["Ga", 0.505, 0.0059, 0.9993], ["Ga", 0.6698, 0.3423, 0.003], ["Ga", 0.8374, 0.6718, 0.0003], ["Ga", 0.8355, 0.1744, 0.9999], ["N", 0.1737, 0.6708, 0.0142], ["N", 0.3389, 0.0018, 0.0142], ["N", 0.1705, 0.1704, 0.0129], ["N", 0.3338, 0.5064, 0.0114], ["N", 0.5063, 0.8397, 0.0131], ["N", 0.4983, 0.3354, 0.0141], ["N", 0.6676, 0.6684, 0.0138], ["N", 0.8394, 0.0091, 0.013], ["N", 0.6689, 0.1726, 0.0138], ["N", 0.8397, 0.5075, 0.0144], ["N", 0.9999, 0.8369, 0.0145], ["N", 0.0026, 0.3377, 0.0141], ["Ga", 0.1685, 0.6675, 0.0554], ["Ga", 0.3347, 0.0006, 0.0552], ["Ga", 0.1672, 0.1669, 0.0547], ["Ga", 0.3332, 0.5014, 0.0543], ["Ga", 0.5005, 0.8341, 0.0548], ["Ga", 0.4987, 0.333, 0.0555], ["Ga", 0.6669, 0.6669, 0.0552], ["Ga", 0.8347, 0.0015, 0.0549], ["Ga", 0.6667, 0.1665, 0.0554], ["Ga", 0.8347, 0.5017, 0.0559], ["Ga", 0.9997, 0.8338, 0.0555], ["Ga", 0.0003, 0.3334, 0.0554], ["N", 0.0, 0.5, 0.0689], ["N", 0.1667, 0.8333, 0.0689], ["N", 0.0, 0.0, 0.0689], ["N", 0.1667, 0.3333, 0.0689], ["N", 0.3333, 0.6667, 0.0689], ["N", 0.3333, 0.1667, 0.0689], ["N", 0.5, 0.5, 0.0689], ["N", 0.6667, 0.8333, 0.0689], ["N", 0.5, 0.0, 0.0689], ["N", 0.6667, 0.3333, 0.0689], ["N", 0.8333, 0.6667, 0.0689], ["N", 0.8333, 0.1667, 0.0689], ["Ga", 0.0, 0.5, 0.1106], ["Ga", 0.1667, 0.8333, 0.1106], ["Ga", 0.0, 0.0, 0.1106], ["Ga", 0.1667, 0.3333, 0.1106], ["Ga", 0.3333, 0.6667, 0.1106], ["Ga", 0.3333, 0.1667, 0.1106], ["Ga", 0.5, 0.5, 0.1106], ["Ga", 0.6667, 0.8333, 0.1106], ["Ga", 0.5, 0.0, 0.1106], ["Ga", 0.6667, 0.3333, 0.1106], ["Ga", 0.8333, 0.6667, 0.1106], ["Ga", 0.8333, 0.1667, 0.1106], ["N", 0.1667, 0.6667, 0.1242], ["N", 0.3333, 1.0, 0.1242], ["N", 0.1667, 0.1667, 0.1242], ["N", 0.3333, 0.5, 0.1242], ["N", 0.5, 0.8333, 0.1242], ["N", 0.5, 0.3333, 0.1242], ["N", 0.6667, 0.6667, 0.1242], ["N", 0.8333, 1.0, 0.1242], ["N", 0.6667, 0.1667, 0.1242], ["N", 0.8333, 0.5, 0.1242], ["N", 0.0, 0.8333, 0.1242], ["N", 1.0, 0.3333, 0.1242], ["Ga", 0.1667, 0.6667, 0.1659], ["Ga", 0.3333, 1.0, 0.1659], ["Ga", 0.1667, 0.1667, 0.1659], ["Ga", 0.3333, 0.5, 0.1659], ["Ga", 0.5, 0.8333, 0.1659], ["Ga", 0.5, 0.3333, 0.1659], ["Ga", 0.6667, 0.6667, 0.1659], ["Ga", 0.8333, 1.0, 0.1659], ["Ga", 0.6667, 0.1667, 0.1659], ["Ga", 0.8333, 0.5, 0.1659], ["Ga", 0.0, 0.8333, 0.1659], ["Ga", 1.0, 0.3333, 0.1659], ["N", 0.0, 0.5, 0.1795], ["N", 0.1667, 0.8333, 0.1795], ["N", 0.0, 0.0, 0.1795], ["N", 0.1667, 0.3333, 0.1795], ["N", 0.3333, 0.6667, 0.1795], ["N", 0.3333, 0.1667, 0.1795], ["N", 0.5, 0.5, 0.1795], ["N", 0.6667, 0.8333, 0.1795], ["N", 0.5, 0.0, 0.1795], ["N", 0.6667, 0.3333, 0.1795], ["N", 0.8333, 0.6667, 0.1795], ["N", 0.8333, 0.1667, 0.1795], ["Ga", 0.0, 0.5, 0.2212], ["Ga", 0.1667, 0.8333, 0.2212], ["Ga", 0.0, 0.0, 0.2212], ["Ga", 0.1667, 0.3333, 0.2212], ["Ga", 0.3333, 0.6667, 0.2212], ["Ga", 0.3333, 0.1667, 0.2212], ["Ga", 0.5, 0.5, 0.2212], ["Ga", 0.6667, 0.8333, 0.2212], ["Ga", 0.5, 0.0, 0.2212], ["Ga", 0.6667, 0.3333, 0.2212], ["Ga", 0.8333, 0.6667, 0.2212], ["Ga", 0.8333, 0.1667, 0.2212], ["N", 0.1667, 0.6667, 0.2348], ["N", 0.3333, 1.0, 0.2348], ["N", 0.1667, 0.1667, 0.2348], ["N", 0.3333, 0.5, 0.2348], ["N", 0.5, 0.8333, 0.2348], ["N", 0.5, 0.3333, 0.2348], ["N", 0.6667, 0.6667, 0.2348], ["N", 0.8333, 1.0, 0.2348], ["N", 0.6667, 0.1667, 0.2348], ["N", 0.8333, 0.5, 0.2348], ["N", 0.0, 0.8333, 0.2348], ["N", 1.0, 0.3333, 0.2348], ["H", 0.3333, 1.0, 0.2566], ["H", 0.1667, 0.1667, 0.2566], ["H", 0.3333, 0.5, 0.2566], ["H", 0.5, 0.8333, 0.2566], ["H", 0.6667, 0.6667, 0.2566], ["H", 0.6667, 0.1667, 0.2566], ["H", 0.8333, 0.5, 0.2566], ["H", 0.0, 0.8333, 0.2566], ["H", 1.0, 0.3333, 0.2566], ["Nb", 0.6674, 0.438, 0.7245], ["Zr", 0.2973, 0.7718, 0.7584], ["O", 0.2326, 0.1501, 0.9085], ["O", 0.0653, 0.9913, 0.7865], ["O", 0.1327, 0.3295, 0.6343], ["O", 0.1483, 0.8264, 0.9642], ["O", 0.5862, 0.0791, 0.9049], ["O", 0.8915, 0.7673, 0.7573], ["O", 0.8344, 0.2178, 0.9605], ["O", 0.8874, 0.8933, 0.8591], ["O", 0.5425, 0.0308, 0.9592], ["Zr", 0.1881, 0.9734, 0.9376], ["O", 0.696, 0.7781, 0.7911], ["Zr", 0.6659, 0.7889, 0.8765], ["O", 0.509, 0.6722, 0.6839], ["O", 0.5035, 0.4906, 0.9604], ["Zr", 0.6271, 0.9093, 0.8144], ["O", 0.8582, 0.4768, 0.7358], ["O", 0.6251, 0.2568, 0.7114], ["O", 0.1883, 0.9798, 0.8599], ["O", 0.1566, 0.624, 0.7864], ["O", 0.7093, 0.8537, 0.9622], ["Nb", 0.8645, 0.9069, 0.7699], ["O", 0.1534, 0.3783, 0.729], ["O", 0.4568, 0.1772, 0.8611], ["Zr", 0.3043, 0.5517, 0.7035], ["O", 0.7497, 0.3609, 0.8622], ["Nb", 0.6548, 0.5207, 0.9394], ["O", 0.0069, 0.0123, 0.6334], ["O", 0.6291, 0.3834, 0.9118], ["O", 0.0733, 0.4945, 0.8436], ["O", 0.4338, 0.3918, 0.8729], ["Zr", 0.6687, 0.1447, 0.8667], ["O", 0.1401, 0.829, 0.6362], ["O", 0.6672, 0.0684, 0.7857], ["Zr", 0.9344, 0.0879, 0.8459], ["O", 0.123, 0.6127, 0.7297], ["O", 0.0063, 0.984, 0.9595], ["Nb", 0.2267, 0.0175, 0.772], ["O", 0.9733, 0.6051, 0.8837], ["O", 0.849, 0.3381, 0.6818], ["O", 0.3084, 0.8982, 0.9161], ["O", 0.8289, 0.8664, 0.6835], ["O", 0.455, 0.7826, 0.7873], ["O", 0.8161, 0.6623, 0.9604], ["O", 0.7194, 0.9882, 0.8571], ["Nb", 0.9632, 0.4368, 0.8778], ["O", 0.5617, 0.4992, 0.7477], ["O", 0.6756, 0.3708, 0.964], ["O", 0.3333, 0.712, 0.635], ["O", 0.1292, 0.3213, 0.9603], ["Zr", 0.4727, 0.3478, 0.7852], ["O", 0.3089, 0.3607, 0.689], ["Nb", 0.2881, 0.1955, 0.873], ["O", 0.0179, 0.5024, 0.6357], ["Zr", 0.9929, 0.7974, 0.8698], ["Zr", 0.9877, 0.6926, 0.7275], ["O", 0.5246, 0.4994, 0.6391], ["O", 0.4041, 0.4808, 0.7898], ["O", 0.6245, 0.8021, 0.6377], ["Zr", 0.0163, 0.8993, 0.6629], ["O", 0.8138, 0.956, 0.9085], ["O", 0.7294, 0.6196, 0.8652], ["O", 0.2911, 0.189, 0.7496], ["Zr", 0.6239, 0.1368, 0.7523], ["O", 1.0, 0.8527, 0.9115], ["O", 0.049, 0.7421, 0.6866], ["O", 0.3262, 0.1308, 0.9612], ["O", 0.4401, 0.1698, 0.6748], ["O", 0.6108, 0.3096, 0.7632], ["O", 0.1361, 0.0515, 0.6902], ["O", 0.5444, 0.0308, 0.8343], ["O", 0.0242, 0.5106, 0.9619], ["O", 0.8154, 0.1864, 0.732], ["O", 0.2916, 0.7953, 0.8451], ["O", 0.5174, 0.8008, 0.9029], ["Zr", 0.681, 0.6526, 0.6701], ["O", 0.7895, 0.6279, 0.7076], ["Nb", 0.8417, 0.8608, 0.9362], ["O", 0.317, 0.226, 0.6309], ["O", 0.3888, 0.663, 0.7386], ["Nb", 0.1421, 0.6657, 0.8239], ["Nb", 0.5019, 0.8327, 0.6617], ["O", 0.8898, 0.2379, 0.8606], ["Zr", 0.1521, 0.6779, 0.6595], ["O", 0.691, 0.6788, 0.9157], ["Nb", 0.6159, 0.4308, 0.8605], ["Zr", 0.9705, 0.3834, 0.7192], ["Zr", 0.5171, 0.6531, 0.7691], ["Nb", 0.4479, 0.8719, 0.9301], ["O", 0.5842, 0.4475, 0.6875], ["O", 0.3297, 0.7498, 0.6859], ["O", 0.0994, 0.4456, 0.9046], ["Zr", 0.6373, 0.1911, 0.6685], ["O", 0.5862, 0.4153, 0.8213], ["O", 0.0119, 0.7197, 0.8298], ["O", 0.1169, 0.4864, 0.6823], ["O", 0.9859, 0.1991, 0.6889], ["O", 0.4335, 0.977, 0.7471], ["O", 0.5613, 0.7392, 0.8419], ["O", 0.8309, 0.699, 0.6399], ["Nb", 0.0131, 0.3686, 0.9411], ["Zr", 0.161, 0.1968, 0.7175], ["O", 0.9758, 0.0535, 0.7383], ["O", 0.6346, 0.3083, 0.6371], ["Zr", 0.8098, 0.0088, 0.7094], ["O", 0.862, 0.0223, 0.8068], ["O", 0.5194, 0.9963, 0.6392], ["Zr", 0.3494, 0.9975, 0.8342], ["O", 0.1618, 0.8627, 0.7457], ["O", 0.8246, 0.1912, 0.6359], ["O", 0.7146, 0.8775, 0.7416], ["O", 0.3568, 0.1483, 0.8024], ["O", 0.8452, 0.3173, 0.9126], ["Nb", 0.4198, 0.3159, 0.6625], ["O", 0.1434, 0.1999, 0.8525], ["Zr", 0.6699, 0.2249, 0.9367], ["O", 0.3714, 0.7364, 0.9589], ["O", 0.6354, 0.9946, 0.686], ["O", 0.2679, 0.8918, 0.7956], ["Nb", 0.9884, 0.3122, 0.6564]]}, "structure_after_r2scan": {"lattice_angstrom": [[9.567, 5.524, 0.0], [-9.567, 5.524, 0.0], [0.0, 0.0, 46.964]], "sites_fractional": [["Ga", 0.9984, 0.497, 0.5967], ["Ga", 0.1629, 0.8322, 0.5971], ["Ga", 0.9991, 0.0004, 0.5958], ["Ga", 0.1651, 0.3301, 0.5953], ["Ga", 0.3327, 0.6682, 0.5962], ["Ga", 0.3295, 0.1674, 0.5946], ["Ga", 0.5022, 0.4971, 0.5996], ["Ga", 0.6627, 0.8282, 0.5979], ["Ga", 0.5, 0.9975, 0.5993], ["Ga", 0.6611, 0.329, 0.5989], ["Ga", 0.833, 0.6681, 0.6], ["Ga", 0.8288, 0.1645, 0.596], ["N", 0.1644, 0.6657, 0.5833], ["N", 0.3335, 0.9987, 0.585], ["N", 0.1628, 0.1653, 0.5814], ["N", 0.3355, 0.5002, 0.5851], ["N", 0.5003, 0.834, 0.5835], ["N", 0.5003, 0.3338, 0.5832], ["N", 0.6661, 0.6642, 0.5847], ["N", 0.8278, 0.9965, 0.5843], ["N", 0.6621, 0.1641, 0.584], ["N", 0.8299, 0.4987, 0.5858], ["N", 0.9967, 0.8305, 0.5834], ["N", 0.9966, 0.3306, 0.5827], ["Ga", 0.1662, 0.6666, 0.542], ["Ga", 0.3339, 0.9994, 0.5426], ["Ga", 0.1659, 0.1664, 0.541], ["Ga", 0.3347, 0.5003, 0.5427], ["Ga", 0.5007, 0.8343, 0.5422], ["Ga", 0.501, 0.3345, 0.5422], ["Ga", 0.6669, 0.6661, 0.5429], ["Ga", 0.8322, 0.9992, 0.5423], ["Ga", 0.6654, 0.1664, 0.5425], ["Ga", 0.8323, 0.5001, 0.5432], ["Ga", 0.999, 0.8321, 0.5422], ["Ga", 0.9994, 0.3331, 0.5416], ["N", 0.0, 0.5, 0.5285], ["N", 0.1667, 0.8333, 0.5285], ["N", 0.0, 0.0, 0.5285], ["N", 0.1667, 0.3333, 0.5285], ["N", 0.3333, 0.6667, 0.5285], ["N", 0.3333, 0.1667, 0.5285], ["N", 0.5, 0.5, 0.5285], ["N", 0.6667, 0.8333, 0.5285], ["N", 0.5, 0.0, 0.5285], ["N", 0.6667, 0.3333, 0.5285], ["N", 0.8333, 0.6667, 0.5285], ["N", 0.8333, 0.1667, 0.5285], ["Ga", 0.0, 0.5, 0.4868], ["Ga", 0.1667, 0.8333, 0.4868], ["Ga", 0.0, 0.0, 0.4868], ["Ga", 0.1667, 0.3333, 0.4868], ["Ga", 0.3333, 0.6667, 0.4868], ["Ga", 0.3333, 0.1667, 0.4868], ["Ga", 0.5, 0.5, 0.4868], ["Ga", 0.6667, 0.8333, 0.4868], ["Ga", 0.5, 0.0, 0.4868], ["Ga", 0.6667, 0.3333, 0.4868], ["Ga", 0.8333, 0.6667, 0.4868], ["Ga", 0.8333, 0.1667, 0.4868], ["N", 0.1667, 0.6667, 0.4732], ["N", 0.3333, 1.0, 0.4732], ["N", 0.1667, 0.1667, 0.4732], ["N", 0.3333, 0.5, 0.4732], ["N", 0.5, 0.8333, 0.4732], ["N", 0.5, 0.3333, 0.4732], ["N", 0.6667, 0.6667, 0.4732], ["N", 0.8333, 1.0, 0.4732], ["N", 0.6667, 0.1667, 0.4732], ["N", 0.8333, 0.5, 0.4732], ["N", 0.0, 0.8333, 0.4732], ["N", 1.0, 0.3333, 0.4732], ["Ga", 0.1667, 0.6667, 0.4315], ["Ga", 0.3333, 1.0, 0.4315], ["Ga", 0.1667, 0.1667, 0.4315], ["Ga", 0.3333, 0.5, 0.4315], ["Ga", 0.5, 0.8333, 0.4315], ["Ga", 0.5, 0.3333, 0.4315], ["Ga", 0.6667, 0.6667, 0.4315], ["Ga", 0.8333, 1.0, 0.4315], ["Ga", 0.6667, 0.1667, 0.4315], ["Ga", 0.8333, 0.5, 0.4315], ["Ga", 0.0, 0.8333, 0.4315], ["Ga", 1.0, 0.3333, 0.4315], ["N", 0.0, 0.5, 0.4179], ["N", 0.1667, 0.8333, 0.4179], ["N", 0.0, 0.0, 0.4179], ["N", 0.1667, 0.3333, 0.4179], ["N", 0.3333, 0.6667, 0.4179], ["N", 0.3333, 0.1667, 0.4179], ["N", 0.5, 0.5, 0.4179], ["N", 0.6667, 0.8333, 0.4179], ["N", 0.5, 0.0, 0.4179], ["N", 0.6667, 0.3333, 0.4179], ["N", 0.8333, 0.6667, 0.4179], ["N", 0.8333, 0.1667, 0.4179], ["Ga", 0.0, 0.5, 0.3762], ["Ga", 0.1667, 0.8333, 0.3762], ["Ga", 0.0, 0.0, 0.3762], ["Ga", 0.1667, 0.3333, 0.3762], ["Ga", 0.3333, 0.6667, 0.3762], ["Ga", 0.3333, 0.1667, 0.3762], ["Ga", 0.5, 0.5, 0.3762], ["Ga", 0.6667, 0.8333, 0.3762], ["Ga", 0.5, 0.0, 0.3762], ["Ga", 0.6667, 0.3333, 0.3762], ["Ga", 0.8333, 0.6667, 0.3762], ["Ga", 0.8333, 0.1667, 0.3762], ["N", 0.1667, 0.6667, 0.3626], ["N", 0.3333, 1.0, 0.3626], ["N", 0.1667, 0.1667, 0.3626], ["N", 0.3333, 0.5, 0.3626], ["N", 0.5, 0.8333, 0.3626], ["N", 0.5, 0.3333, 0.3626], ["N", 0.6667, 0.6667, 0.3626], ["N", 0.8333, 1.0, 0.3626], ["N", 0.6667, 0.1667, 0.3626], ["N", 0.8333, 0.5, 0.3626], ["N", 0.0, 0.8333, 0.3626], ["N", 1.0, 0.3333, 0.3626], ["H", 0.3333, 1.0, 0.3409], ["H", 0.1667, 0.1667, 0.3409], ["H", 0.3333, 0.5, 0.3409], ["H", 0.5, 0.8333, 0.3409], ["H", 0.6667, 0.6667, 0.3409], ["H", 0.6667, 0.1667, 0.3409], ["H", 0.8333, 0.5, 0.3409], ["H", 0.0, 0.8333, 0.3409], ["H", 1.0, 0.3333, 0.3409], ["Ga", 0.0057, 0.5049, 0.0014], ["Ga", 0.1672, 0.8324, 0.0019], ["Ga", 0.0031, 0.0001, 0.999], ["Ga", 0.1658, 0.3316, 0.9997], ["Ga", 0.3391, 0.676, 0.9974], ["Ga", 0.3346, 0.1621, 0.9987], ["Ga", 0.499, 0.4987, 0.0002], ["Ga", 0.6717, 0.8353, 0.0001], ["Ga", 0.5039, 0.0023, 0.9994], ["Ga", 0.6688, 0.3386, 0.0029], ["Ga", 0.8356, 0.6678, 0.0002], ["Ga", 0.8348, 0.1716, 0.0], ["N", 0.173, 0.6675, 0.0142], ["N", 0.3378, 0.9985, 0.0142], ["N", 0.169, 0.1669, 0.0128], ["N", 0.3332, 0.5036, 0.0115], ["N", 0.5061, 0.8371, 0.0132], ["N", 0.4973, 0.332, 0.014], ["N", 0.6665, 0.6654, 0.0137], ["N", 0.8385, 0.0059, 0.0128], ["N", 0.668, 0.1696, 0.0139], ["N", 0.839, 0.5044, 0.0143], ["N", 0.9984, 0.8338, 0.0144], ["N", 0.0018, 0.3353, 0.0142], ["Ga", 0.1682, 0.6669, 0.0554], ["Ga", 0.3345, 0.0002, 0.0552], ["Ga", 0.167, 0.1664, 0.0546], ["Ga", 0.333, 0.5011, 0.0543], ["Ga", 0.5005, 0.8339, 0.0548], ["Ga", 0.4985, 0.3326, 0.0553], ["Ga", 0.6667, 0.6665, 0.0551], ["Ga", 0.8346, 0.0011, 0.0547], ["Ga", 0.6665, 0.1662, 0.0554], ["Ga", 0.8347, 0.5014, 0.0557], ["Ga", 0.9994, 0.8335, 0.0554], ["Ga", 0.0001, 0.3333, 0.0554], ["N", 0.0, 0.5, 0.0689], ["N", 0.1667, 0.8333, 0.0689], ["N", 0.0, 0.0, 0.0689], ["N", 0.1667, 0.3333, 0.0689], ["N", 0.3333, 0.6667, 0.0689], ["N", 0.3333, 0.1667, 0.0689], ["N", 0.5, 0.5, 0.0689], ["N", 0.6667, 0.8333, 0.0689], ["N", 0.5, 0.0, 0.0689], ["N", 0.6667, 0.3333, 0.0689], ["N", 0.8333, 0.6667, 0.0689], ["N", 0.8333, 0.1667, 0.0689], ["Ga", 0.0, 0.5, 0.1106], ["Ga", 0.1667, 0.8333, 0.1106], ["Ga", 0.0, 0.0, 0.1106], ["Ga", 0.1667, 0.3333, 0.1106], ["Ga", 0.3333, 0.6667, 0.1106], ["Ga", 0.3333, 0.1667, 0.1106], ["Ga", 0.5, 0.5, 0.1106], ["Ga", 0.6667, 0.8333, 0.1106], ["Ga", 0.5, 0.0, 0.1106], ["Ga", 0.6667, 0.3333, 0.1106], ["Ga", 0.8333, 0.6667, 0.1106], ["Ga", 0.8333, 0.1667, 0.1106], ["N", 0.1667, 0.6667, 0.1242], ["N", 0.3333, 1.0, 0.1242], ["N", 0.1667, 0.1667, 0.1242], ["N", 0.3333, 0.5, 0.1242], ["N", 0.5, 0.8333, 0.1242], ["N", 0.5, 0.3333, 0.1242], ["N", 0.6667, 0.6667, 0.1242], ["N", 0.8333, 1.0, 0.1242], ["N", 0.6667, 0.1667, 0.1242], ["N", 0.8333, 0.5, 0.1242], ["N", 0.0, 0.8333, 0.1242], ["N", 1.0, 0.3333, 0.1242], ["Ga", 0.1667, 0.6667, 0.1659], ["Ga", 0.3333, 1.0, 0.1659], ["Ga", 0.1667, 0.1667, 0.1659], ["Ga", 0.3333, 0.5, 0.1659], ["Ga", 0.5, 0.8333, 0.1659], ["Ga", 0.5, 0.3333, 0.1659], ["Ga", 0.6667, 0.6667, 0.1659], ["Ga", 0.8333, 1.0, 0.1659], ["Ga", 0.6667, 0.1667, 0.1659], ["Ga", 0.8333, 0.5, 0.1659], ["Ga", 0.0, 0.8333, 0.1659], ["Ga", 1.0, 0.3333, 0.1659], ["N", 0.0, 0.5, 0.1795], ["N", 0.1667, 0.8333, 0.1795], ["N", 0.0, 0.0, 0.1795], ["N", 0.1667, 0.3333, 0.1795], ["N", 0.3333, 0.6667, 0.1795], ["N", 0.3333, 0.1667, 0.1795], ["N", 0.5, 0.5, 0.1795], ["N", 0.6667, 0.8333, 0.1795], ["N", 0.5, 0.0, 0.1795], ["N", 0.6667, 0.3333, 0.1795], ["N", 0.8333, 0.6667, 0.1795], ["N", 0.8333, 0.1667, 0.1795], ["Ga", 0.0, 0.5, 0.2212], ["Ga", 0.1667, 0.8333, 0.2212], ["Ga", 0.0, 0.0, 0.2212], ["Ga", 0.1667, 0.3333, 0.2212], ["Ga", 0.3333, 0.6667, 0.2212], ["Ga", 0.3333, 0.1667, 0.2212], ["Ga", 0.5, 0.5, 0.2212], ["Ga", 0.6667, 0.8333, 0.2212], ["Ga", 0.5, 0.0, 0.2212], ["Ga", 0.6667, 0.3333, 0.2212], ["Ga", 0.8333, 0.6667, 0.2212], ["Ga", 0.8333, 0.1667, 0.2212], ["N", 0.1667, 0.6667, 0.2348], ["N", 0.3333, 1.0, 0.2348], ["N", 0.1667, 0.1667, 0.2348], ["N", 0.3333, 0.5, 0.2348], ["N", 0.5, 0.8333, 0.2348], ["N", 0.5, 0.3333, 0.2348], ["N", 0.6667, 0.6667, 0.2348], ["N", 0.8333, 1.0, 0.2348], ["N", 0.6667, 0.1667, 0.2348], ["N", 0.8333, 0.5, 0.2348], ["N", 0.0, 0.8333, 0.2348], ["N", 1.0, 0.3333, 0.2348], ["H", 0.3333, 1.0, 0.2566], ["H", 0.1667, 0.1667, 0.2566], ["H", 0.3333, 0.5, 0.2566], ["H", 0.5, 0.8333, 0.2566], ["H", 0.6667, 0.6667, 0.2566], ["H", 0.6667, 0.1667, 0.2566], ["H", 0.8333, 0.5, 0.2566], ["H", 0.0, 0.8333, 0.2566], ["H", 1.0, 0.3333, 0.2566], ["Nb", 0.671, 0.4201, 0.7242], ["Zr", 0.2949, 0.7452, 0.7591], ["O", 0.2286, 0.1337, 0.9081], ["O", 0.0774, 0.9732, 0.783], ["O", 0.1344, 0.3184, 0.634], ["O", 0.143, 0.8132, 0.9644], ["O", 0.5899, 0.064, 0.9052], ["O", 0.894, 0.7479, 0.7569], ["O", 0.8337, 0.2092, 0.9607], ["O", 0.8855, 0.8736, 0.8593], ["O", 0.5409, 0.0226, 0.9594], ["Zr", 0.184, 0.9597, 0.9378], ["O", 0.702, 0.7633, 0.7905], ["Zr", 0.6618, 0.7713, 0.8765], ["O", 0.5127, 0.6589, 0.6835], ["O", 0.5011, 0.48, 0.9605], ["Zr", 0.6307, 0.8903, 0.8136], ["O", 0.8605, 0.458, 0.7357], ["O", 0.6254, 0.2375, 0.7117], ["O", 0.1866, 0.9592, 0.8607], ["O", 0.157, 0.6004, 0.7857], ["O", 0.7058, 0.8446, 0.9618], ["Nb", 0.8753, 0.8924, 0.7695], ["O", 0.1574, 0.3611, 0.7286], ["O", 0.4537, 0.1566, 0.8613], ["Zr", 0.3073, 0.5345, 0.7031], ["O", 0.746, 0.3392, 0.8626], ["Nb", 0.6505, 0.5072, 0.9392], ["O", 0.0068, 0.0002, 0.6339], ["O", 0.6253, 0.3687, 0.9118], ["O", 0.0654, 0.478, 0.8425], ["O", 0.4322, 0.3733, 0.8731], ["Zr", 0.6672, 0.1237, 0.8663], ["O", 0.1421, 0.817, 0.6364], ["O", 0.671, 0.0514, 0.7856], ["Zr", 0.9358, 0.0694, 0.8459], ["O", 0.1249, 0.5902, 0.729], ["O", 0.002, 0.9728, 0.9595], ["Nb", 0.244, 0.9983, 0.7703], ["O", 0.9667, 0.586, 0.8836], ["O", 0.8509, 0.3238, 0.6818], ["O", 0.3086, 0.8877, 0.9167], ["O", 0.8314, 0.8494, 0.6837], ["O", 0.4594, 0.7649, 0.7864], ["O", 0.8107, 0.6514, 0.9605], ["O", 0.7207, 0.9703, 0.8562], ["Nb", 0.9608, 0.4195, 0.8771], ["O", 0.5654, 0.481, 0.7472], ["O", 0.6745, 0.3609, 0.9639], ["O", 0.3352, 0.7023, 0.635], ["O", 0.1272, 0.314, 0.9607], ["Zr", 0.4744, 0.3283, 0.7848], ["O", 0.3159, 0.3445, 0.6891], ["Nb", 0.2877, 0.1779, 0.8727], ["O", 0.0187, 0.4919, 0.6358], ["Zr", 0.9924, 0.7802, 0.8702], ["Zr", 0.9899, 0.6729, 0.7272], ["O", 0.5255, 0.4864, 0.639], ["O", 0.4116, 0.4661, 0.7894], ["O", 0.6257, 0.7919, 0.6373], ["Zr", 0.0184, 0.8852, 0.6627], ["O", 0.8119, 0.9401, 0.9079], ["O", 0.723, 0.5985, 0.8654], ["O", 0.2993, 0.1732, 0.7491], ["Zr", 0.6247, 0.1211, 0.7529], ["O", 0.9956, 0.836, 0.912], ["O", 0.0521, 0.728, 0.6865], ["O", 0.3198, 0.1185, 0.9614], ["O", 0.443, 0.1528, 0.6752], ["O", 0.619, 0.2962, 0.7636], ["O", 0.1372, 0.0341, 0.6906], ["O", 0.5403, 0.0058, 0.8344], ["O", 0.0202, 0.5017, 0.9616], ["O", 0.8158, 0.1681, 0.732], ["O", 0.2824, 0.7714, 0.8463], ["O", 0.5145, 0.7872, 0.9025], ["Zr", 0.6838, 0.6368, 0.6702], ["O", 0.7925, 0.6097, 0.7075], ["Nb", 0.838, 0.8466, 0.9361], ["O", 0.3161, 0.2055, 0.6316], ["O", 0.3913, 0.6431, 0.7383], ["Nb", 0.1375, 0.6506, 0.8229], ["Nb", 0.5033, 0.819, 0.6617], ["O", 0.889, 0.219, 0.8609], ["Zr", 0.1541, 0.6644, 0.6597], ["O", 0.6866, 0.6644, 0.9155], ["Nb", 0.613, 0.4107, 0.8605], ["Zr", 0.9731, 0.3641, 0.7191], ["Zr", 0.5256, 0.637, 0.7681], ["Nb", 0.4496, 0.8625, 0.9299], ["O", 0.5907, 0.4305, 0.6868], ["O", 0.3323, 0.734, 0.6863], ["O", 0.097, 0.4314, 0.9042], ["Zr", 0.6403, 0.1766, 0.6682], ["O", 0.5844, 0.3927, 0.8212], ["O", 0.0052, 0.7005, 0.8296], ["O", 0.1203, 0.4703, 0.6817], ["O", 0.9881, 0.1861, 0.6887], ["O", 0.4231, 0.9704, 0.7518], ["O", 0.5607, 0.7223, 0.8414], ["O", 0.8331, 0.6865, 0.6399], ["Nb", 0.0117, 0.36, 0.9409], ["Zr", 0.1683, 0.1818, 0.7177], ["O", 0.9791, 0.0392, 0.738], ["O", 0.629, 0.2957, 0.6376], ["Zr", 0.8118, 0.992, 0.7095], ["O", 0.8707, 0.0038, 0.8065], ["O", 0.5214, 0.9852, 0.6394], ["Zr", 0.3466, 0.9743, 0.8346], ["O", 0.1627, 0.8343, 0.7459], ["O", 0.8243, 0.1809, 0.6359], ["O", 0.719, 0.8598, 0.7412], ["O", 0.3636, 0.1254, 0.8018], ["O", 0.8445, 0.3053, 0.9128], ["Nb", 0.426, 0.2996, 0.662], ["O", 0.1447, 0.1809, 0.8516], ["Zr", 0.6691, 0.2138, 0.9366], ["O", 0.3726, 0.7294, 0.959], ["O", 0.6357, 0.9784, 0.6862], ["O", 0.2582, 0.8619, 0.7972], ["Nb", 0.9908, 0.2983, 0.6565]]}, "definitions": "The barrier for holes is the channel's valence edge less the insulator's, and that for electrons is the insulator's conduction edge less the channel's. By our own rule, the glass's valence edge passes over one filled level for every 20 anions, which in oxides usually puts it 0.2 to 0.7 eV under the highest, and with nitrogen can put it further. Its conduction edge passes over up to as many empty levels that are spread over fewer than ten atoms.", "run_times": ["r²SCAN and HSE06 on the channel's crystal (4 atoms): 11 s on 16 vCPUs (Intel Xeon).", "melt, quench and vibrations of the glass with PET-MAD, 6 runs (96 atoms): 1,374 to 2,342 s each on 4 vCPUs (AMD EPYC).", "r²SCAN relaxation of the glass in the DFT code, 6 runs (96 atoms): 196 to 757 s each on 16 vCPUs (Intel Xeon).", "levels of the glass in the DFT code, once with HSE06 and twice with dielectric-dependent PBE0, 6 runs (96 atoms): 239 to 352 s each on 16 vCPUs (AMD EPYC, Intel Xeon).", "melt and quench of the insulator on the channel with PET-MAD, 10 runs (289 atoms): 1,185 to 1,449 s each on 16 vCPUs (AMD EPYC).", "r²SCAN relaxation of the stack in the DFT code, 10 runs (379 atoms): 401 to 1,022 s each on 16 vCPUs (Intel Xeon)."]}